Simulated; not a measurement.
{"what": "Modifying a surface, as before an etch: added I, on bare CoSi₂(111), ending in a Si–Co–Si trilayer", "coverage": "14 I atoms in the cell, which is 12.8 per nm², or 14/9 for each (1×1) cell of the unreconstructed face", "series": "The coverage changes, through 1, 4, 9 and 14 in the cell.", "method": "Plane-wave PAW DFT in our DFT code, with a smooth cutoff centred on 570 eV, a shifted 3×3 mesh, a dipole correction, and Gaussian smearing of 0.2 eV, extrapolated to zero. Slabs and gases were relaxed in r²SCAN+rVV10. RPBE and rev-vdW-DF2 are single points on the r²SCAN+rVV10 structures and lattice, and of those only rev-vdW-DF2 has dispersion. The cell keeps the untreated lattice, so a modified layer can be strained. Energies have no zero-point, thermal or spin–orbit terms, and none is a barrier. Each slab's energy had a search for lower electronic states, spin-polarised ones included. Each gas is the lowest of a few shapes, in each functional's own lowest spin, which needn't be the measured ground state.", "starting_surface": "Co₂₇Si₅₄, over 109.8 Å². The slab was cut from the bulk crystal, with 3 Si–Co–Si trilayers. The lowest is held at the bulk's places.", "search": "Basin hopping with short anneals, on the learned potentials PET-MAD-XS and PET-MAD-S (1.6), which have no spin, tried 7,881 structures, with the added atoms on the surface, in its bonds and beneath it. From the lowest, 200 more were tried on another learned potential. In at least one round the lowest there didn't count, as part of its layer had come off or stood too high. The lowest structures with other added elements were also tried here, first on a learned potential. The surface's own atoms could move, but none was added or lost. A structure didn't count if a molecule had come off, if two like added atoms had bonded, if one lay among the held atoms, or if it stood over 6 Å above the starting top. As that limit had refused lower structures here, a last search of 4,433 more, and then on the other potential, allowed 9 Å. DFT calculated 26 of them and relaxed 15, with PET-MAD-S choosing the optimiser's steps. DFT ranked them without spin, apart from the few that had a search for lower states, and then tried 22 of the others again with spin. The lowest in this cell needn't be the real surface's form, nor one that it can reach.", "known_errors": "This surface's values haven't been checked against measurements. On elemental metals, r²SCAN+rVV10 overbound 14 measured adatoms by a mean 12% of their bonds (0.41 eV), and RPBE erred by 5%. Against nine measured enthalpies of reactions among main-group gases, the bare electronic energies were off by a mean 2% (0.16 eV) in r²SCAN+rVV10, 8% in RPBE, 5% in rev-vdW-DF2 and 2% in HSE06. Against four of tungsten's fluorides, which also lack spin–orbit coupling, r²SCAN+rVV10 overbound by a mean 7% (0.9 eV). Removal energies haven't been checked against measurements, and aren't etch rates. They can jump by several eV between coverages, with how well the hole heals. Of about 1,600 whose remaining atoms another calculation also reached, a fifth were over 10% lower with the rest in its lowest known form. RPBE's removal energies can be far below the others'. In one test each on Si, TiN and HfO₂, relaxing the slabs in RPBE at its own volume raised them by 1, 5 and 19% (up to 0.65 eV), which closed under a fifth of that difference. A second search, twice as hard and from another seed, ended over 0.05 eV a cell above or below the first in 3 of 78 plain overlayers, and in 33 of 76 rebuilt layers. Those 33 differed by a median 3% of the mean reaction energy (0.04 eV), and four by over 10%. On the same structures and one k-point, VASP differed from our DFT code by a mean 0.7% in both 173 reaction energies (0.01 eV) and 100 removal energies (0.03 eV). Lower structures can still have been missed. A rebuilt layer's shift of levels depends on the structure that its search ended in, which all the methods share. In 76 such layers a second search moved it by a mean 22% (0.24 eV) in r²SCAN+rVV10, and by up to 2 eV, with a change of sign. It moved 78 plain overlayers' shifts by a mean 4%, and seven of those by 0.05 to 0.5 eV. ", "doubts": ["Some of these results are doubtful; see the notes after them."], "lowest_structure_in_r²SCAN+rVV10": "Back bonds broken in the cell: 12. Added atoms that lie beneath a neighbour: 2. Atoms other than H, N, O, S and halogens that lie over 1.2 Å from the starting places that they best match: 1 Co (up to 2.8 Å) and 3 Si (up to 6.4 Å; 3 lifted by over 1.5 Å, and at most 5.8). New bonds among the surface's own atoms: 1 Co–Si and 1 Si–Si. DFT also reached a lower structure, which doesn't count, as I had come off it. The lowest that doesn't count lies 0.36 eV a cell below this one (3% of the first reaction's size).", "reaction_energies_eV (negative is downhill)": [{"reaction": "1/2 I₂(g) → I(surface)", "mean_from_the_starting_surface": {"r²SCAN+rVV10": -0.81, "RPBE": -0.25, "rev-vdW-DF2": -0.71}, "methods_on_its_sign": "they agree", "mean_from_9_to_14_in_the_cell": {"r²SCAN+rVV10": 0.32, "RPBE": 0.3, "rev-vdW-DF2": 0.16}}, {"reaction": "I(g) → I(surface)", "mean_from_the_starting_surface": {"r²SCAN+rVV10": -1.86, "RPBE": -1.24, "rev-vdW-DF2": -1.83}, "methods_on_its_sign": "they agree"}, {"reaction": "HI(g) → I(surface) + 1/2 H₂(g)", "mean_from_the_starting_surface": {"r²SCAN+rVV10": -0.76, "RPBE": -0.21, "rev-vdW-DF2": -0.7}, "methods_on_its_sign": "they agree"}], "taking_off_an_atom": {"about": "The energy to take one atom of the surface into the gas, alone or with ligands from within 5 Å. PET-MAD-S ranked up to 12 unlike atoms that have enough within that reach, mostly with only their own and the nearest others, and DFT relaxed what the easiest of those left behind. That had no further search, so each value is an upper bound on its reaction's energy in this cell. A lone atom was taken from a modified site. Bonds and moves are net changes, since a like atom can drop into the hole. Only these products were tried.", "from_this_surface": [{"leaves_as": "Co(g)", "its_unpaired_electrons_in_r²SCAN+rVV10": 3, "energy_eV": {"r²SCAN+rVV10": 3.99, "RPBE": 3.62, "rev-vdW-DF2": 4.45}, "methods_on_the_sign": "they agree", "bonds_cut": {"Co–Si": 3, "Co–I": 3}, "atoms_tried": 7, "largest_move_of_the_rest_Å": 0.46}, {"leaves_as": "CoI₃(g)", "its_unpaired_electrons_in_r²SCAN+rVV10": 4, "energy_eV": {"r²SCAN+rVV10": 2.02, "RPBE": -0.33, "rev-vdW-DF2": 2.14}, "methods_on_the_sign": "they disagree, though the two with dispersion agree", "bonds_cut": {"Si–I": 3, "Co–Si": 3, "Co–I": 1}, "net_bonds_gained_by_the_rest": {"Si–I": 1, "Co–I": -1}, "its_ligands": "It had 3 of its 3 ligands, but by the net change it left 1 of those behind, and took 1 from other atoms.", "atoms_tried": 8, "largest_move_of_the_rest_Å": 4.37}, {"leaves_as": "SiI₄(g)", "its_unpaired_electrons_in_r²SCAN+rVV10": 0, "energy_eV": {"r²SCAN+rVV10": -0.57, "RPBE": -2.61, "rev-vdW-DF2": -0.4}, "methods_on_the_sign": "they agree", "bonds_cut": {"Co–Si": 1, "Si–I": 3}, "net_bonds_gained_by_the_rest": {"Si–Si": 1, "Si–I": 1}, "its_ligands": "It had 3 of its 4 ligands, but by the net change it left 1 of those behind, and took 2 from other atoms.", "atoms_tried": 3, "largest_move_of_the_rest_Å": 3.59, "doubts": ["Some of these results are doubtful; see the notes after them."], "notes_on_the_results": {"doubts": ["It's magnetic in r²SCAN+rVV10 (2.0 μB over all atoms) but hardly or not at all in rev-vdW-DF2, so that may be r²SCAN's known excess of magnetism."]}}], "from_the_starting_surface": [{"leaves_as": "Co(g)", "its_unpaired_electrons_in_r²SCAN+rVV10": 3, "energy_eV": {"r²SCAN+rVV10": 6.18, "RPBE": 5.77, "rev-vdW-DF2": 6.63}, "methods_on_the_sign": "they agree", "bonds_cut": {"Co–Si": 7}, "atoms_tried": 1, "largest_move_of_the_rest_Å": 0.15}]}, "the_modified_layer": {"about": "All in r²SCAN+rVV10, as means over each group. For the surface's own atoms, two numbers are the values before and after the modification. Bonds are judged by distance. A back bond joins two of the starting surface's atoms, other than H and terminal groups, and counts as broken once it's 25% longer or another atom has gone into it. ICOHP (more negative for a stronger covalent bond, and not a bond energy) and the bond order ICOBI come from our DFT code's own, still provisional projection, and compare only between bonds of the same elements. Bader's charges are left out where their basins are in doubt. Löwdin's depend on the projection, and show only trends.", "added_atoms": [{"atoms": "7 I, bonded to 1 Si", "height_over_those_Å": 1.45, "Bader_charge_e": -0.45, "Löwdin_charge_e": -0.03, "I–Si": {"length_Å": 2.509, "range_Å": [2.47, 2.55], "ICOHP_eV": -4.74, "ICOBI": 0.85}}, {"atoms": "3 I, bonded to 3 Co", "height_over_those_Å": 1.28, "Bader_charge_e": -0.19, "Löwdin_charge_e": 0.14, "I–Co": {"length_Å": 2.581, "range_Å": [2.49, 2.66], "ICOHP_eV": -1.58, "ICOBI": 0.27}}, {"atoms": "2 I, bonded to 1 Co and 1 Si", "height_over_those_Å": 2.19, "Bader_charge_e": -0.31, "Löwdin_charge_e": -0.03, "I–Si": {"length_Å": 2.639, "range_Å": [2.6, 2.67], "ICOHP_eV": -3.49, "ICOBI": 0.6}, "I–Co": {"length_Å": 2.591, "ICOHP_eV": -1.6, "ICOBI": 0.34}}, {"atoms": "1 I, bonded to 1 Si, with at least one of those over 0.6 Å above it", "height_over_those_Å": -0.83, "Bader_charge_e": -0.52, "Löwdin_charge_e": -0.12, "I–Si": {"length_Å": 2.493, "ICOHP_eV": -5.0, "ICOBI": 0.88}}, {"atoms": "1 I, bonded to 2 Si, with at least one of those over 0.6 Å above it", "height_over_those_Å": 0.45, "Bader_charge_e": -0.36, "Löwdin_charge_e": 0.12, "I–Si": {"length_Å": 2.703, "range_Å": [2.63, 2.78], "ICOHP_eV": -3.22, "ICOBI": 0.62}}], "lowest_and_highest_added_atom_over_the_starting_top_Å": [0.38, 7.55], "mean_distance_to_the_nearest_like_added_atom_Å": {"I": 3.69}, "the_surface's_atoms": [{"atoms": "8 Co, bonded to 1 I of the added atoms", "rise_Å": -0.03, "Bader_charge_e": [-1.02, -0.65], "change_of_Löwdin_charge_e": 0.02, "size_of_the_Hirshfeld_moment_μB": [0, 0.08], "back_bonds_an_atom": {"before": 7.0, "kept": 6.1, "broken": 0.9}, "kept_back_bonds": {"to": "Si", "length_Å": [2.29, 2.327], "ICOHP_eV": [-2.0, -1.93], "ICOBI": [0.339, 0.342]}}, {"atoms": "1 Co, bonded to 3 I of the added atoms", "rise_Å": 1.43, "Bader_charge_e": [-1.02, -0.05], "change_of_Löwdin_charge_e": 0.1, "size_of_the_Hirshfeld_moment_μB": [0, 1.0], "back_bonds_an_atom": {"before": 7.0, "kept": 2.0, "broken": 5.0, "new": {"Si": 1.0}}, "kept_back_bonds": {"to": "Si", "length_Å": [2.284, 2.295], "ICOHP_eV": [-2.09, -1.92], "ICOBI": [0.354, 0.353]}}, {"atoms": "4 Si, bonded to 1 I of the added atoms", "rise_Å": -0.09, "Bader_charge_e": [0.41, 0.49], "change_of_Löwdin_charge_e": 0.07, "back_bonds_an_atom": {"before": 3.0, "kept": 2.8, "broken": 0.2, "new": {"Si": 2.0, "Co": 0.2}}, "kept_back_bonds": {"to": "Co", "length_Å": [2.264, 2.325], "ICOHP_eV": [-2.43, -1.96], "ICOBI": [0.438, 0.341]}}, {"atoms": "1 lifted Si, bonded to 2 I of the added atoms", "rise_Å": 4.29, "Bader_charge_e": [0.41, 0.65], "change_of_Löwdin_charge_e": 0.08, "back_bonds_an_atom": {"before": 3.0, "kept": 0.0, "broken": 3.0, "new": {"Si": 1.0}}}, {"atoms": "2 lifted Si, bonded to 3 I of the added atoms", "rise_Å": 3.92, "Bader_charge_e": [0.41, 1.19], "change_of_Löwdin_charge_e": 0.35, "back_bonds_an_atom": {"before": 3.0, "kept": 0.5, "broken": 2.5, "new": {"Si": 0.5}}, "kept_back_bonds": {"to": "Co", "length_Å": [2.261, 2.307], "ICOHP_eV": [-2.44, -2.31], "ICOBI": [0.44, 0.429]}}], "broken_back_bonds_in_the_cell": 12, "the_cell's_net_and_summed_absolute_moments_μB": {"after": [1.63, 1.8]}}, "levels_eV": {"work_function_before_and_after": {"r²SCAN+rVV10": [5.33, 5.41], "RPBE": [5.05, 5.18], "rev-vdW-DF2": [5.3, 5.43]}, "its_change": {"r²SCAN+rVV10": 0.07, "RPBE": 0.13, "rev-vdW-DF2": 0.14}}, "other_structures": {"others_that_r²SCAN+rVV10_relaxed_to_within_0.01_to_0.2_eV_a_cell": 0, "some_with_other_sites_or_bonds (which needn't be the next lowest)": [{"r²SCAN+rVV10_energy_above_this_one_eV_a_cell": 5.02, "added_atoms": "6 I bonded to 1 Si; 3 I bonded to 1 Co and 1 Si; 3 I bonded to 3 Co, with at least one of those over 0.6 Å above it; 1 I bonded to 1 Co, with at least one of those over 0.6 Å above it; 1 I bonded to 2 Co, with at least one of those over 0.6 Å above it. Broken bonds of the surface's own: 21. New ones: 4."}, {"r²SCAN+rVV10_energy_above_this_one_eV_a_cell": 5.04, "added_atoms": "4 I bonded to 2 Si; 3 I bonded to 1 Si; 3 I bonded to 2 Co, with at least one of those over 0.6 Å above it; 1 I bonded to 1 Co; 1 I bonded to 1 Co and 1 Si; 1 I bonded to 1 Co and 1 Si, with at least one of those over 0.6 Å above it; 1 I bonded to 2 Co. Broken bonds of the surface's own: 20. New ones: 5."}, {"r²SCAN+rVV10_energy_above_this_one_eV_a_cell": 5.07, "added_atoms": "6 I bonded to 1 Si; 3 I bonded to 1 Co and 1 Si; 3 I bonded to 3 Co, with at least one of those over 0.6 Å above it; 2 I bonded to 2 Co, with at least one of those over 0.6 Å above it. Broken bonds of the surface's own: 21. New ones: 5."}]}, "structure": {"about": "Relaxed in r²SCAN+rVV10, in Cartesian Å, and without its 36 deepest atoms.", "cell": [[11.259, 0.0, 0.0], [-5.629, 9.75, 0.0], [0.0, 0.0, 27.0]], "added": ["I -0.26 7.93 17.14", "I 7.98 5.32 16.39", "I 0.43 4.07 15.21", "I -3.18 8.78 14.56", "I 6.84 2.46 13.41", "I 5.25 5.77 12.56", "I 3.14 2.44 12.51", "I -2.05 5.49 12.16", "I 3.46 8.79 12.16", "I -0.27 2.20 12.09", "I -0.25 9.01 11.86", "I -3.81 8.62 10.55", "I 1.81 5.46 10.51", "I 7.72 2.38 9.97"], "others": ["Si -1.71 6.94 15.40", "Si 0.02 6.20 13.87", "Si 5.29 3.40 11.62", "Co 9.64 0.84 10.36", "Si 5.50 5.52 9.62", "Si 3.52 2.20 9.59", "Si -1.86 5.57 9.54", "Si 0.09 2.07 9.52", "Si 3.79 8.55 9.51", "Si 0.00 8.66 9.43", "Co 5.47 3.28 9.32", "Co 7.45 6.51 8.93", "Co -2.04 9.73 8.91", "Co 3.58 6.43 8.85", "Co -5.45 9.61 8.82", "Co 1.75 3.47 8.81", "Co 7.53 0.18 8.77", "Co 0.15 6.41 8.77", "Si -0.41 4.13 8.26", "Si 5.44 1.10 8.19", "Si 7.33 4.47 8.15", "Si 3.79 4.29 8.11", "Si -1.81 7.56 8.09", "Si 1.89 7.77 8.08", "Si 9.61 0.92 8.05", "Si 5.55 7.49 8.04", "Si 1.86 1.21 8.03", "Si 5.61 3.23 6.68", "Si 3.73 0.00 6.59", "Si 7.49 6.53 6.59", "Si 3.75 6.48 6.54", "Si -1.87 3.25 6.53", "Si 1.91 3.23 6.52", "Si -5.58 9.69 6.52", "Si 7.51 0.01 6.51", "Si -0.02 6.56 6.51", "Co 7.50 4.30 5.96", "Co 0.03 4.36 5.95", "Co 5.62 1.10 5.91", "Co 9.40 1.11 5.86", "Co 3.79 4.30 5.85", "Co -1.90 7.60 5.84", "Co 1.88 7.59 5.83", "Co 1.89 1.09 5.80", "Co 5.61 7.55 5.80"]}, "notes_on_the_results": {"doubts": ["It's magnetic in r²SCAN+rVV10 (1.8 μB over all atoms) but hardly or not at all in RPBE, so that may be r²SCAN's known excess of magnetism."]}, "run_times": ["r²SCAN+rVV10 relaxation of the starting surface in our DFT code, with other functionals' single points (81 atoms): 1,165 s on 16 vCPUs (AMD EPYC).", "r²SCAN+rVV10 relaxations of a gas in our DFT code, with other functionals' single points, 7 runs (1 to 5 atoms): 29 to 7,127 s each on 8 vCPUs (AMD EPYC, Intel Xeon).", "relaxations with the treatment undone, on the learned potential PET-MAD-S (1.6): 14 s on 32 vCPUs (Intel Xeon 6975P-C).", "r²SCAN+rVV10 relaxations of the surfaces that products leave behind, in our DFT code, with other functionals' single points, 2 runs (80 to 90 atoms): 651 to 7,572 s each on 32 vCPUs (AMD EPYC 9755, Intel Xeon).", "basin hopping on the learned potentials PET-MAD-XS and PET-MAD-S (1.6), 3 runs (95 atoms): 2,606 to 4,202 s each on 16 vCPUs (AMD EPYC, Intel Xeon).", "random changes to structures, with no calculation, 2 runs: 5 s each on 4 vCPUs (AMD EPYC, Intel Xeon).", "relaxations with a learned potential, and not DFT, 4 runs (95 atoms): 2 to 34 s each on one shared H100.", "r²SCAN+rVV10 relaxations of a coverage's candidates in our DFT code, with other functionals' single points, 4 runs (95 atoms): 2,469 to 17,179 s each on 32 vCPUs (AMD EPYC, AMD EPYC 9755, Intel Xeon)."]}